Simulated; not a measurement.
{"formula": "SmPO4", "space_group": "P2_1/c", "property": "relaxed structure and ground state", "method": {"name": "r²SCAN0", "program": "our DFT code", "in_general": "The crystal is relaxed with density functional theory in our DFT code, a plane-wave PAW code, using r²SCAN0, a hybrid of r²SCAN with a quarter of exact exchange, with spin. DFT starts from a learned potential's guess (PET-MAD or PET-OMat) where that lies near the starting structure, and from the starting structure too where the guess goes far. A few collinear magnetic orders are tried wherever a moment survives, and the relaxation keeps the starting symmetry unless such an order lowers it. All this is at 0 K, for perfectly ordered crystals, without zero-point energy, spin–orbit coupling, a Hubbard U or long-range dispersion forces. Here r²SCAN relaxes each crystal first and searches its magnetic orders. r²SCAN0 then relaxes it again on a coarser k-mesh, and its energy is corrected to the usual mesh by the change that r²SCAN shows between the two. In HSE06, where we tested it, that leaves an error of about 2 meV per atom in an insulator, and up to 20 in a metal. Where both functionals give a crystal no moments and a gap of over 0.15 eV, and r²SCAN shows that the coarser mesh displaces its structure, that is corrected in the same way.", "caveats": ["Holding 4f in the core can leave false steps in formation energy against La and Lu, which keep it in the valence. We haven't measured them in r²SCAN0. A frozen 4f shell overstates the lanthanides' contraction. In our r²SCAN tests against measured cells, insulators' volumes were typically 2% too large with Pr or Nd and 1 to 2% too small with Dy to Tm, against 0.5% too large with Y, La or Lu.", "Our PAW files hold the 4f electrons of Sm in the core, as those of a trivalent ion, so its 4f moments and levels are left out unless a method treats that shell by name."]}, "notes": ["Sm is calculated as trivalent, with its 4f electrons held in the core, so their moment and levels are left out. Its PAW file is pslibrary's, regenerated by Quantum ESPRESSO 7.5's atomic code with an added f projector that was set by agreement with VASP.", "Holding 4f in the core can leave false steps in formation energy against La and Lu, which keep it in the valence. We haven't measured them in r²SCAN0. A frozen 4f shell overstates the lanthanides' contraction. In our r²SCAN tests against measured cells, insulators' volumes were typically 2% too large with Pr or Nd and 1 to 2% too small with Dy to Tm, against 0.5% too large with Y, La or Lu."], "values": {"volume_Å3_per_atom": 11.72, "density_g_per_cm3": 5.79, "band_gap_eV": 8.81, "least_direct_gap_eV": 8.86, "magnetic_order_without_4f_moments": "none"}, "structure": {"cell": {"a": 6.326, "b": 6.868, "c": 8.013, "beta": 126.13}, "sites": [["Sm", "4e", 0.1844, 0.1558, 0.2822], ["P", "4e", 0.3101, 0.6615, 0.1973], ["O", "4e", 0.1187, 0.666, 0.6174], ["O", "4e", 0.1882, 0.5037, 0.2497], ["O", "4e", 0.3387, 0.6025, 0.0277], ["O", "4e", 0.4111, 0.2112, 0.1228]], "relaxed_in": "r²SCAN0", "starting_structure": "a measured one from the Crystallography Open Database", "before_relaxation": {"space_group": "P2_1/c", "cell": {"a": 6.365, "b": 6.888, "c": 8.049, "beta": 126.3}, "sites": [["Sm", "4e", 0.1834, 0.1564, 0.2815], ["P", "4e", 0.3096, 0.6618, 0.1966], ["O", "4e", 0.1186, 0.6659, 0.6178], ["O", "4e", 0.1906, 0.502, 0.2501], ["O", "4e", 0.3354, 0.6025, 0.0252], ["O", "4e", 0.4104, 0.2125, 0.1217]]}}, "measured": ["Measured at an unlisted temperature: a = 6.365 Å, b = 6.888 Å, c = 8.049 Å and β = 126.30° (Ni et al., American Mineralogist 80, 21, 1995; COD 9001651). The relaxed volume is 1.1% smaller. In the measured cell, the relaxed fractional coordinates put every atom within 0.02 Å of its measured place."], "notes_on_the_results": {"notes": ["Relaxed SmPO₄: space group P2_1/c, 24 atoms in the primitive cell, 11.72 Å³ per atom, 5.79 g/cm³", "Neighbours: Sm has 9 O at 2.39 to 2.76 Å [1 more O at 3.19 Å]. P has 4 O (1 at 1.52, 2 at 1.53 and 1 at 1.54 Å). O1 has 1 P at 1.54 Å and 3 Sm (1 at 2.48, 1 at 2.59 and 1 at 2.76 Å). O2 has 1 P at 1.53 Å and 2 Sm at 2.41 and 2.45 Å. O3 has 1 P at 1.53 Å and 2 Sm at 2.39 and 2.48 Å. O4 has 1 P at 1.52 Å and 2 Sm at 2.39 and 2.45 Å.", "Formation energy: −3.369 eV per atom, from rhombohedral Sm (space group R-3m), black P (space group Cmce; measured enthalpies start from red P or else from white P, which lies higher) and O₂ molecules.", "Magnetism: no moments. Sm's 4f moment is left out, since its 4f electrons are held in the core.", "r²SCAN had relaxed the crystal to 11.88 Å³ per atom.", "Band gap (r²SCAN0): 8.81 eV, indirect, from the zone-boundary point k = (0.5, 0, 0) to Γ. The least direct gap is 8.86 eV, at Γ. On this structure r²SCAN's gap is 6.47 eV, and its least direct gap is 6.52 eV. Here k is in the reciprocal axes of the conventional cell."]}, "run_times": {"this_calculation": ["The learned potential PET-OMat, first guess at the structure, which DFT may not use (24 atoms): 10 s on 4 vCPUs (AMD EPYC).", "Our DFT code, r²SCAN single point, 2 runs (24 atoms): 5 s (12 k-points) and 18 s (36 k-points, spin-polarised) on 4 vCPUs (AMD EPYC).", "Our DFT code, r²SCAN single point, 2 runs (24 atoms, 144 k-points): 8 to 14 s each on 16 vCPUs.", "Our DFT code, r²SCAN relaxation (24 atoms, 36 k-points, 5 steps): 20 s on 16 vCPUs (Intel Xeon).", "Our DFT code, r²SCAN0 relaxation (24 atoms, 12 k-points, 6 steps): 8.9 min on 16 vCPUs (Intel Xeon).", "Our DFT code, r²SCAN single point with band energies (24 atoms, 36 k-points, bands at 98 k-points): 25 s on 16 vCPUs (Intel Xeon).", "Our DFT code, r²SCAN single point with band energies (24 atoms, 36 k-points, bands at 10 k-points): 10 s on 4 vCPUs (AMD EPYC).", "Our DFT code, r²SCAN0 single point with band energies (24 atoms, 3×3×3 k-mesh, bands at 5 k-points): 2.8 min on 16 vCPUs (AMD EPYC).", "Together these used 3.5 vCPU-hours."]}}